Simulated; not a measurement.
{"series": "Cl atoms in place of O in amorphous In–Ga–Zn oxide (In:Ga:Zn = 4:2:3)", "what_changes": "the site, named by the metals about the O that was taken out", "about": "These values are gathered from the members' own records, and the series may have further members that aren't given here. A pair of members is compared in the methods that have both. The methods disagree on it if two put it in opposite orders, each by more than any stated margin, and it's otherwise too close to tell if one is within that margin. Signs are counted likewise. A percentage is null where the mean size is within the margin. Agreement between methods doesn't show that they're right.", "quantities": [{"quantity": "the level (+1/−1) from the conduction edge, in eV", "methods_and_checks": ["Plane-wave PAW DFT in our DFT code, in periodic amorphous cells of about 72 metal atoms that a learned potential quenched and r²SCAN relaxed. r²SCAN found the structures, and the hybrids are single points there. DD-PBE0 has 1/ε∞ of exact exchange, and HISS is a double range-separated hybrid. Each site is an O that was chosen at random, apart from its cell's others. \"HSE06, relaxed\" is no single point, but has each structure converged again in HSE06. At each charge DFT relaxed starting structures about the site. Where a first round of those gave a form of the wanted sort, with an even number of electrons, a learned potential proposed more. The lowest form of that sort was taken, which needn't be the lowest in the cell. Where hops were searched, it then settled, step by step, into any lower minimum that it reaches with its charge kept, either over less than 0.2 eV or, if that minimum is no hop away, by a way no higher than its lowest hop. The film wasn't annealed about it. At +1 it's the ion Cl⁻ at the chosen O's site, or within 2.5 Å of it. At −1, r²SCAN searched for a form that traps two further electrons on metals, of which one lies within 4.2 Å of that site or of the ion. Where there is none, or the level (+1/−1) lies over the conduction edge, it's a shallow donor as far as this search shows, and any such trap is at most metastable. Its starts had the ion at or beside its site, so that form and level are for an ion that has had no time to diffuse away. Parting into a neutral vacancy and a distant ion is often lower, and is estimated apart, where both were calculated. That adds the vacancy's formation energy to that of the added ion that is its cell's lowest in r²SCAN, with no interaction or barrier. Charge 0 wasn't searched, since all three traps of one electron that we tested gave it to the band in a larger cell. A formation energy has the Fermi level at the same method's conduction edge, counts Cl from ½Cl₂ and O from ½O₂ at rest, and has Kumagai and Oba's correction for a charge's images. A level (q/q′) is the Fermi level at which those charges' lowest forms tie. Unless they say otherwise, levels are counted from the same method's conduction edge in the perfect cell, with its atoms at rest, so a positive one is in the band. The valence edge is that cell's highest filled level, and a level under it means that the holes would rather be in the band. Two charges' forms may lie at different places, and what is calculated from both then includes the energy of that move. A site that has no such form, as one that traps nothing, has no value. At 30 sites of ten such defects in three compositions, r²SCAN's search was repeated with up to twice the starts and other random shakes. Of their 55 forms, 51 kept their energy within 0.05 eV. The other four differed by 0.3 to 0.5 eV (20 to 35% of r²SCAN's mean gap), two each way, so a search can miss a lower form. The two that fell were among the five traps beside F or Cl, so the level (+1/−1) may well be too high, there by 0.15 eV. In cells four times as large, relaxed again in r²SCAN at the lower cutoff and with no new search, 55 formation energies moved by 0.13 eV, and 39 levels by 0.12 (root mean squares; both about 9% of that gap). Those of charged added O, of two holes and of two trapped electrons moved by up to 0.5. At the same structures, 16 r²SCAN levels differed in VASP by 0.04 eV, and 47 formation energies by 0.08 (root mean squares; 3 and 6% of that gap). At 15 sites this defect's formation energy at +1 was higher there, by 0.13 eV (9%) on average, for a reason that we haven't traced. From each method's conduction edge, 27 two-electron levels of added O, and of N, F or Cl in an O's place, lay on average 0.60 eV higher in r²SCAN than in the RPA with G₀W₀'s edge, and 0.42 higher in HSE06 (20 and 14% of G₀W₀'s gap). DD-PBE0's and HISS's differed from the RPA's by 2 and 4% of it (root mean squares). No energy or level of this defect in an amorphous film was compared with a measurement, so those and their trends with composition are unchecked. In crystals, the enthalpies of making ZnCl₂, GaCl₃ and InCl₃ from their metals' oxides and Cl₂, with O₂ given off, were compared with measured ones, at 298 K and with r²SCAN's harmonic modes. HSE06's were 0.06 eV off for each Cl (a root mean square; 25% of these small enthalpies), within our bar of 0.2 eV, r²SCAN's 28%, DD-PBE0's 24% and HISS's 9%. HSE06's changes between metals were off by 12% of the measured changes, within our bar of 50%. None has dispersion, which would lower these open crystals, so errors may cancel there. HSE06's gap of amorphous InGaZnO₄ is 21% under measured ones, and DD-PBE0's and HISS's are 8 to 9% over."], "members": [{"member": "cell 1, site 121 (In2Ga2)", "note": "One of its forms is shallow in r²SCAN.", "HSE06": 1.12, "DD-PBE0": 0.75, "HISS": 0.72, "HSE06, relaxed": 1.09}, {"member": "cell 2, site 113 (In3)", "note": "A form of it settled lower while its hops were searched. One of its forms is shallow in r²SCAN.", "DD-PBE0": 0.62, "HISS": 0.71, "HSE06, relaxed": 0.91}, {"member": "cell 3, site 76 (In3)", "note": "Its defect led to a lower form of the cell. One of its forms is shallow in r²SCAN.", "HSE06": 0.94, "DD-PBE0": 0.59, "HISS": 0.68, "HSE06, relaxed": 0.88}, {"member": "cell 4, site 127 (In3Zn)", "note": "One of its forms is shallow in r²SCAN.", "HSE06": 0.88, "DD-PBE0": 0.53, "HISS": 0.63, "HSE06, relaxed": 0.85}, {"member": "cell 5, site 72 (In3)", "note": "One of its forms is shallow in r²SCAN.", "HSE06": 0.73, "DD-PBE0": 0.39, "HISS": 0.49, "HSE06, relaxed": 0.7}, {"member": "cell 6, site 152 (InGaZn2)", "note": "A form of it settled lower while its hops were searched. One of its forms is shallow in r²SCAN.", "r²SCAN": 1.0, "HSE06": 0.86, "DD-PBE0": 0.51, "HISS": 0.68, "HSE06, relaxed": 0.8}]}, {"quantity": "the formation energy at charge +1, in eV", "methods_and_checks": ["Plane-wave PAW DFT in our DFT code, in periodic amorphous cells of about 72 metal atoms that a learned potential quenched and r²SCAN relaxed. r²SCAN found the structures, and the hybrids are single points there. DD-PBE0 has 1/ε∞ of exact exchange, and HISS is a double range-separated hybrid. Each site is an O that was chosen at random, apart from its cell's others. \"HSE06, relaxed\" is no single point, but has each structure converged again in HSE06. At each charge DFT relaxed starting structures about the site. Where a first round of those gave a form of the wanted sort, with an even number of electrons, a learned potential proposed more. The lowest form of that sort was taken, which needn't be the lowest in the cell. Where hops were searched, it then settled, step by step, into any lower minimum that it reaches with its charge kept, either over less than 0.2 eV or, if that minimum is no hop away, by a way no higher than its lowest hop. The film wasn't annealed about it. At +1 it's the ion Cl⁻ at the chosen O's site, or within 2.5 Å of it. At −1, r²SCAN searched for a form that traps two further electrons on metals, of which one lies within 4.2 Å of that site or of the ion. Where there is none, or the level (+1/−1) lies over the conduction edge, it's a shallow donor as far as this search shows, and any such trap is at most metastable. Its starts had the ion at or beside its site, so that form and level are for an ion that has had no time to diffuse away. Parting into a neutral vacancy and a distant ion is often lower, and is estimated apart, where both were calculated. That adds the vacancy's formation energy to that of the added ion that is its cell's lowest in r²SCAN, with no interaction or barrier. Charge 0 wasn't searched, since all three traps of one electron that we tested gave it to the band in a larger cell. A formation energy has the Fermi level at the same method's conduction edge, counts Cl from ½Cl₂ and O from ½O₂ at rest, and has Kumagai and Oba's correction for a charge's images. A level (q/q′) is the Fermi level at which those charges' lowest forms tie. Unless they say otherwise, levels are counted from the same method's conduction edge in the perfect cell, with its atoms at rest, so a positive one is in the band. The valence edge is that cell's highest filled level, and a level under it means that the holes would rather be in the band. Two charges' forms may lie at different places, and what is calculated from both then includes the energy of that move. A site that has no such form, as one that traps nothing, has no value. At 30 sites of ten such defects in three compositions, r²SCAN's search was repeated with up to twice the starts and other random shakes. Of their 55 forms, 51 kept their energy within 0.05 eV. The other four differed by 0.3 to 0.5 eV (20 to 35% of r²SCAN's mean gap), two each way, so a search can miss a lower form. The two that fell were among the five traps beside F or Cl, so the level (+1/−1) may well be too high, there by 0.15 eV. In cells four times as large, relaxed again in r²SCAN at the lower cutoff and with no new search, 55 formation energies moved by 0.13 eV, and 39 levels by 0.12 (root mean squares; both about 9% of that gap). Those of charged added O, of two holes and of two trapped electrons moved by up to 0.5. At the same structures, 16 r²SCAN levels differed in VASP by 0.04 eV, and 47 formation energies by 0.08 (root mean squares; 3 and 6% of that gap). At 15 sites this defect's formation energy at +1 was higher there, by 0.13 eV (9%) on average, for a reason that we haven't traced. From each method's conduction edge, 27 two-electron levels of added O, and of N, F or Cl in an O's place, lay on average 0.60 eV higher in r²SCAN than in the RPA with G₀W₀'s edge, and 0.42 higher in HSE06 (20 and 14% of G₀W₀'s gap). DD-PBE0's and HISS's differed from the RPA's by 2 and 4% of it (root mean squares). No energy or level of this defect in an amorphous film was compared with a measurement, so those and their trends with composition are unchecked. In crystals, the enthalpies of making ZnCl₂, GaCl₃ and InCl₃ from their metals' oxides and Cl₂, with O₂ given off, were compared with measured ones, at 298 K and with r²SCAN's harmonic modes. HSE06's were 0.06 eV off for each Cl (a root mean square; 25% of these small enthalpies), within our bar of 0.2 eV, r²SCAN's 28%, DD-PBE0's 24% and HISS's 9%. HSE06's changes between metals were off by 12% of the measured changes, within our bar of 50%. None has dispersion, which would lower these open crystals, so errors may cancel there. HSE06's gap of amorphous InGaZnO₄ is 21% under measured ones, and DD-PBE0's and HISS's are 8 to 9% over."], "members": [{"member": "cell 1, site 121 (In2Ga2)", "r²SCAN": 2.08, "HSE06": 2.34, "DD-PBE0": 2.68, "HISS": 2.73, "HSE06, relaxed": 2.37}, {"member": "cell 2, site 113 (In3)", "note": "Its own metals are In3Zn. A form of it settled lower while its hops were searched.", "r²SCAN": 1.05, "HSE06": 1.4, "DD-PBE0": 1.76, "HISS": 1.96, "HSE06, relaxed": 1.44}, {"member": "cell 3, site 76 (In3)", "note": "Its own metals are In2. Its defect led to a lower form of the cell. ", "r²SCAN": 0.72, "HSE06": 0.82, "DD-PBE0": 1.13, "HISS": 0.87, "HSE06, relaxed": 0.87}, {"member": "cell 4, site 127 (In3Zn)", "r²SCAN": 2.03, "HSE06": 2.3, "DD-PBE0": 2.66, "HISS": 2.75, "HSE06, relaxed": 2.33}, {"member": "cell 5, site 72 (In3)", "r²SCAN": 0.89, "HSE06": 1.12, "DD-PBE0": 1.46, "HISS": 1.46}, {"member": "cell 6, site 152 (InGaZn2)", "note": "A form of it settled lower while its hops were searched.", "r²SCAN": 1.47, "HSE06": 1.79, "DD-PBE0": 2.13, "HISS": 2.15, "HSE06, relaxed": 1.85}]}, {"quantity": "the formation energy at charge −1, in eV", "methods_and_checks": ["Plane-wave PAW DFT in our DFT code, in periodic amorphous cells of about 72 metal atoms that a learned potential quenched and r²SCAN relaxed. r²SCAN found the structures, and the hybrids are single points there. DD-PBE0 has 1/ε∞ of exact exchange, and HISS is a double range-separated hybrid. Each site is an O that was chosen at random, apart from its cell's others. \"HSE06, relaxed\" is no single point, but has each structure converged again in HSE06. At each charge DFT relaxed starting structures about the site. Where a first round of those gave a form of the wanted sort, with an even number of electrons, a learned potential proposed more. The lowest form of that sort was taken, which needn't be the lowest in the cell. Where hops were searched, it then settled, step by step, into any lower minimum that it reaches with its charge kept, either over less than 0.2 eV or, if that minimum is no hop away, by a way no higher than its lowest hop. The film wasn't annealed about it. At +1 it's the ion Cl⁻ at the chosen O's site, or within 2.5 Å of it. At −1, r²SCAN searched for a form that traps two further electrons on metals, of which one lies within 4.2 Å of that site or of the ion. Where there is none, or the level (+1/−1) lies over the conduction edge, it's a shallow donor as far as this search shows, and any such trap is at most metastable. Its starts had the ion at or beside its site, so that form and level are for an ion that has had no time to diffuse away. Parting into a neutral vacancy and a distant ion is often lower, and is estimated apart, where both were calculated. That adds the vacancy's formation energy to that of the added ion that is its cell's lowest in r²SCAN, with no interaction or barrier. Charge 0 wasn't searched, since all three traps of one electron that we tested gave it to the band in a larger cell. A formation energy has the Fermi level at the same method's conduction edge, counts Cl from ½Cl₂ and O from ½O₂ at rest, and has Kumagai and Oba's correction for a charge's images. A level (q/q′) is the Fermi level at which those charges' lowest forms tie. Unless they say otherwise, levels are counted from the same method's conduction edge in the perfect cell, with its atoms at rest, so a positive one is in the band. The valence edge is that cell's highest filled level, and a level under it means that the holes would rather be in the band. Two charges' forms may lie at different places, and what is calculated from both then includes the energy of that move. A site that has no such form, as one that traps nothing, has no value. At 30 sites of ten such defects in three compositions, r²SCAN's search was repeated with up to twice the starts and other random shakes. Of their 55 forms, 51 kept their energy within 0.05 eV. The other four differed by 0.3 to 0.5 eV (20 to 35% of r²SCAN's mean gap), two each way, so a search can miss a lower form. The two that fell were among the five traps beside F or Cl, so the level (+1/−1) may well be too high, there by 0.15 eV. In cells four times as large, relaxed again in r²SCAN at the lower cutoff and with no new search, 55 formation energies moved by 0.13 eV, and 39 levels by 0.12 (root mean squares; both about 9% of that gap). Those of charged added O, of two holes and of two trapped electrons moved by up to 0.5. At the same structures, 16 r²SCAN levels differed in VASP by 0.04 eV, and 47 formation energies by 0.08 (root mean squares; 3 and 6% of that gap). At 15 sites this defect's formation energy at +1 was higher there, by 0.13 eV (9%) on average, for a reason that we haven't traced. From each method's conduction edge, 27 two-electron levels of added O, and of N, F or Cl in an O's place, lay on average 0.60 eV higher in r²SCAN than in the RPA with G₀W₀'s edge, and 0.42 higher in HSE06 (20 and 14% of G₀W₀'s gap). DD-PBE0's and HISS's differed from the RPA's by 2 and 4% of it (root mean squares). No energy or level of this defect in an amorphous film was compared with a measurement, so those and their trends with composition are unchecked. In crystals, the enthalpies of making ZnCl₂, GaCl₃ and InCl₃ from their metals' oxides and Cl₂, with O₂ given off, were compared with measured ones, at 298 K and with r²SCAN's harmonic modes. HSE06's were 0.06 eV off for each Cl (a root mean square; 25% of these small enthalpies), within our bar of 0.2 eV, r²SCAN's 28%, DD-PBE0's 24% and HISS's 9%. HSE06's changes between metals were off by 12% of the measured changes, within our bar of 50%. None has dispersion, which would lower these open crystals, so errors may cancel there. HSE06's gap of amorphous InGaZnO₄ is 21% under measured ones, and DD-PBE0's and HISS's are 8 to 9% over."], "members": [{"member": "cell 1, site 121 (In2Ga2)", "note": "Its own metals are In2. One of its forms is shallow in r²SCAN.", "HSE06": 4.58, "DD-PBE0": 4.18, "HISS": 4.17, "HSE06, relaxed": 4.54}, {"member": "cell 2, site 113 (In3)", "note": "One of its forms is shallow in r²SCAN.", "DD-PBE0": 3.0, "HISS": 3.38, "HSE06, relaxed": 3.26}, {"member": "cell 3, site 76 (In3)", "note": "Its own metals are In5. Its defect led to a lower form of the cell. One of its forms is shallow in r²SCAN.", "HSE06": 2.69, "DD-PBE0": 2.3, "HISS": 2.23, "HSE06, relaxed": 2.63}, {"member": "cell 4, site 127 (In3Zn)", "note": "One of its forms is shallow in r²SCAN.", "HSE06": 4.07, "DD-PBE0": 3.72, "HISS": 4.01, "HSE06, relaxed": 4.03}, {"member": "cell 5, site 72 (In3)", "note": "Its own metals are InZn2. One of its forms is shallow in r²SCAN.", "HSE06": 2.59, "DD-PBE0": 2.24, "HISS": 2.45, "HSE06, relaxed": 2.54}, {"member": "cell 6, site 152 (InGaZn2)", "note": "One of its forms is shallow in r²SCAN.", "HSE06": 3.5, "DD-PBE0": 3.15, "HISS": 3.51, "HSE06, relaxed": 3.44}]}, {"quantity": "the Fermi level at which the ion at charge +1 would take two electrons and part into a neutral vacancy and a distant ion, from the conduction edge, in eV", "methods_and_checks": ["Plane-wave PAW DFT in our DFT code, in periodic amorphous cells of about 72 metal atoms that a learned potential quenched and r²SCAN relaxed. r²SCAN found the structures, and the hybrids are single points there. DD-PBE0 has 1/ε∞ of exact exchange, and HISS is a double range-separated hybrid. Each site is an O that was chosen at random, apart from its cell's others. \"HSE06, relaxed\" is no single point, but has each structure converged again in HSE06. At each charge DFT relaxed starting structures about the site. Where a first round of those gave a form of the wanted sort, with an even number of electrons, a learned potential proposed more. The lowest form of that sort was taken, which needn't be the lowest in the cell. Where hops were searched, it then settled, step by step, into any lower minimum that it reaches with its charge kept, either over less than 0.2 eV or, if that minimum is no hop away, by a way no higher than its lowest hop. The film wasn't annealed about it. At +1 it's the ion Cl⁻ at the chosen O's site, or within 2.5 Å of it. At −1, r²SCAN searched for a form that traps two further electrons on metals, of which one lies within 4.2 Å of that site or of the ion. Where there is none, or the level (+1/−1) lies over the conduction edge, it's a shallow donor as far as this search shows, and any such trap is at most metastable. Its starts had the ion at or beside its site, so that form and level are for an ion that has had no time to diffuse away. Parting into a neutral vacancy and a distant ion is often lower, and is estimated apart, where both were calculated. That adds the vacancy's formation energy to that of the added ion that is its cell's lowest in r²SCAN, with no interaction or barrier. Charge 0 wasn't searched, since all three traps of one electron that we tested gave it to the band in a larger cell. A formation energy has the Fermi level at the same method's conduction edge, counts Cl from ½Cl₂ and O from ½O₂ at rest, and has Kumagai and Oba's correction for a charge's images. A level (q/q′) is the Fermi level at which those charges' lowest forms tie. Unless they say otherwise, levels are counted from the same method's conduction edge in the perfect cell, with its atoms at rest, so a positive one is in the band. The valence edge is that cell's highest filled level, and a level under it means that the holes would rather be in the band. Two charges' forms may lie at different places, and what is calculated from both then includes the energy of that move. A site that has no such form, as one that traps nothing, has no value. At 30 sites of ten such defects in three compositions, r²SCAN's search was repeated with up to twice the starts and other random shakes. Of their 55 forms, 51 kept their energy within 0.05 eV. The other four differed by 0.3 to 0.5 eV (20 to 35% of r²SCAN's mean gap), two each way, so a search can miss a lower form. The two that fell were among the five traps beside F or Cl, so the level (+1/−1) may well be too high, there by 0.15 eV. In cells four times as large, relaxed again in r²SCAN at the lower cutoff and with no new search, 55 formation energies moved by 0.13 eV, and 39 levels by 0.12 (root mean squares; both about 9% of that gap). Those of charged added O, of two holes and of two trapped electrons moved by up to 0.5. At the same structures, 16 r²SCAN levels differed in VASP by 0.04 eV, and 47 formation energies by 0.08 (root mean squares; 3 and 6% of that gap). At 15 sites this defect's formation energy at +1 was higher there, by 0.13 eV (9%) on average, for a reason that we haven't traced. From each method's conduction edge, 27 two-electron levels of added O, and of N, F or Cl in an O's place, lay on average 0.60 eV higher in r²SCAN than in the RPA with G₀W₀'s edge, and 0.42 higher in HSE06 (20 and 14% of G₀W₀'s gap). DD-PBE0's and HISS's differed from the RPA's by 2 and 4% of it (root mean squares). No energy or level of this defect in an amorphous film was compared with a measurement, so those and their trends with composition are unchecked. In crystals, the enthalpies of making ZnCl₂, GaCl₃ and InCl₃ from their metals' oxides and Cl₂, with O₂ given off, were compared with measured ones, at 298 K and with r²SCAN's harmonic modes. HSE06's were 0.06 eV off for each Cl (a root mean square; 25% of these small enthalpies), within our bar of 0.2 eV, r²SCAN's 28%, DD-PBE0's 24% and HISS's 9%. HSE06's changes between metals were off by 12% of the measured changes, within our bar of 50%. None has dispersion, which would lower these open crystals, so errors may cancel there. HSE06's gap of amorphous InGaZnO₄ is 21% under measured ones, and DD-PBE0's and HISS's are 8 to 9% over."], "members": [{"member": "cell 1, site 121 (In2Ga2)", "note": "The bare vacancy is shallow in r²SCAN.", "r²SCAN": 0.63, "HSE06": 0.51, "DD-PBE0": 0.17, "HISS": 0.34, "HSE06, relaxed": 0.48}, {"member": "cell 2, site 113 (In3)", "note": "A form of it settled lower while its hops were searched.", "r²SCAN": 0.85, "HSE06": 0.62, "DD-PBE0": 0.27, "HISS": 0.29, "HSE06, relaxed": 0.58}, {"member": "cell 4, site 127 (In3Zn)", "note": "The bare vacancy is shallow in r²SCAN.", "r²SCAN": 0.71, "HSE06": 0.52, "DD-PBE0": 0.17, "HISS": 0.23, "HSE06, relaxed": 0.47}, {"member": "cell 5, site 72 (In3)", "r²SCAN": 0.98, "HSE06": 0.73, "DD-PBE0": 0.37, "HISS": 0.41, "HSE06, relaxed": 0.7}, {"member": "cell 6, site 152 (InGaZn2)", "note": "A form of it settled lower while its hops were searched.", "r²SCAN": 0.43, "HSE06": 0.28, "DD-PBE0": -0.07, "HISS": 0.07, "HSE06, relaxed": 0.22}], "agreement": {"margin": 0.05, "all methods": {"on_each_member's_sign": {"agree": 4, "disagree": 1}, "on_each_pair's_order": {"agree": 8, "disagree": 1, "too_close_to_tell": 1}}, "HSE06 against r²SCAN": {"on_each_member's_sign": {"agree": 5, "disagree": 0}, "on_each_pair's_order": {"agree": 9, "disagree": 0, "too_close_to_tell": 1}, "mean_difference": -0.188, "mean_absolute_difference_as_percent_of_the_mean_size": 26.1, "mean_absolute_difference_in_changes_between_members_as_percent_of_their_mean_size": 25.8}, "DD-PBE0 against r²SCAN": {"on_each_member's_sign": {"agree": 4, "disagree": 1}, "on_each_pair's_order": {"agree": 9, "disagree": 0, "too_close_to_tell": 1}, "mean_difference": -0.538, "mean_absolute_difference_as_percent_of_the_mean_size": 74.7, "mean_absolute_difference_in_changes_between_members_as_percent_of_their_mean_size": 28.8}, "HISS against r²SCAN": {"on_each_member's_sign": {"agree": 5, "disagree": 0}, "on_each_pair's_order": {"agree": 8, "disagree": 1, "too_close_to_tell": 1}, "mean_difference": -0.452, "mean_absolute_difference_as_percent_of_the_mean_size": 62.8, "mean_absolute_difference_in_changes_between_members_as_percent_of_their_mean_size": 57.6}, "HSE06, relaxed against r²SCAN": {"on_each_member's_sign": {"agree": 5, "disagree": 0}, "on_each_pair's_order": {"agree": 9, "disagree": 0, "too_close_to_tell": 1}, "mean_difference": -0.23, "mean_absolute_difference_as_percent_of_the_mean_size": 31.9, "mean_absolute_difference_in_changes_between_members_as_percent_of_their_mean_size": 24.2}}}, {"quantity": "the energy of filling the same site's vacancy from ½Cl₂, from charge 0 to +1, with electrons at the conduction edge, in eV", "methods_and_checks": ["Plane-wave PAW DFT in our DFT code, in periodic amorphous cells of about 72 metal atoms that a learned potential quenched and r²SCAN relaxed. r²SCAN found the structures, and the hybrids are single points there. DD-PBE0 has 1/ε∞ of exact exchange, and HISS is a double range-separated hybrid. Each site is an O that was chosen at random, apart from its cell's others. \"HSE06, relaxed\" is no single point, but has each structure converged again in HSE06. At each charge DFT relaxed starting structures about the site. Where a first round of those gave a form of the wanted sort, with an even number of electrons, a learned potential proposed more. The lowest form of that sort was taken, which needn't be the lowest in the cell. Where hops were searched, it then settled, step by step, into any lower minimum that it reaches with its charge kept, either over less than 0.2 eV or, if that minimum is no hop away, by a way no higher than its lowest hop. The film wasn't annealed about it. At +1 it's the ion Cl⁻ at the chosen O's site, or within 2.5 Å of it. At −1, r²SCAN searched for a form that traps two further electrons on metals, of which one lies within 4.2 Å of that site or of the ion. Where there is none, or the level (+1/−1) lies over the conduction edge, it's a shallow donor as far as this search shows, and any such trap is at most metastable. Its starts had the ion at or beside its site, so that form and level are for an ion that has had no time to diffuse away. Parting into a neutral vacancy and a distant ion is often lower, and is estimated apart, where both were calculated. That adds the vacancy's formation energy to that of the added ion that is its cell's lowest in r²SCAN, with no interaction or barrier. Charge 0 wasn't searched, since all three traps of one electron that we tested gave it to the band in a larger cell. A formation energy has the Fermi level at the same method's conduction edge, counts Cl from ½Cl₂ and O from ½O₂ at rest, and has Kumagai and Oba's correction for a charge's images. A level (q/q′) is the Fermi level at which those charges' lowest forms tie. Unless they say otherwise, levels are counted from the same method's conduction edge in the perfect cell, with its atoms at rest, so a positive one is in the band. The valence edge is that cell's highest filled level, and a level under it means that the holes would rather be in the band. Two charges' forms may lie at different places, and what is calculated from both then includes the energy of that move. A site that has no such form, as one that traps nothing, has no value. At 30 sites of ten such defects in three compositions, r²SCAN's search was repeated with up to twice the starts and other random shakes. Of their 55 forms, 51 kept their energy within 0.05 eV. The other four differed by 0.3 to 0.5 eV (20 to 35% of r²SCAN's mean gap), two each way, so a search can miss a lower form. The two that fell were among the five traps beside F or Cl, so the level (+1/−1) may well be too high, there by 0.15 eV. In cells four times as large, relaxed again in r²SCAN at the lower cutoff and with no new search, 55 formation energies moved by 0.13 eV, and 39 levels by 0.12 (root mean squares; both about 9% of that gap). Those of charged added O, of two holes and of two trapped electrons moved by up to 0.5. At the same structures, 16 r²SCAN levels differed in VASP by 0.04 eV, and 47 formation energies by 0.08 (root mean squares; 3 and 6% of that gap). At 15 sites this defect's formation energy at +1 was higher there, by 0.13 eV (9%) on average, for a reason that we haven't traced. From each method's conduction edge, 27 two-electron levels of added O, and of N, F or Cl in an O's place, lay on average 0.60 eV higher in r²SCAN than in the RPA with G₀W₀'s edge, and 0.42 higher in HSE06 (20 and 14% of G₀W₀'s gap). DD-PBE0's and HISS's differed from the RPA's by 2 and 4% of it (root mean squares). No energy or level of this defect in an amorphous film was compared with a measurement, so those and their trends with composition are unchecked. In crystals, the enthalpies of making ZnCl₂, GaCl₃ and InCl₃ from their metals' oxides and Cl₂, with O₂ given off, were compared with measured ones, at 298 K and with r²SCAN's harmonic modes. HSE06's were 0.06 eV off for each Cl (a root mean square; 25% of these small enthalpies), within our bar of 0.2 eV, r²SCAN's 28%, DD-PBE0's 24% and HISS's 9%. HSE06's changes between metals were off by 12% of the measured changes, within our bar of 50%. None has dispersion, which would lower these open crystals, so errors may cancel there. HSE06's gap of amorphous InGaZnO₄ is 21% under measured ones, and DD-PBE0's and HISS's are 8 to 9% over."], "members": [{"member": "cell 1, site 121 (In2Ga2)", "note": "The bare vacancy is shallow in r²SCAN.", "r²SCAN": -2.02, "HSE06": -1.64, "DD-PBE0": -1.37, "HISS": -1.86, "HSE06, relaxed": -1.6}, {"member": "cell 2, site 113 (In3)", "r²SCAN": -2.24, "HSE06": -1.68, "DD-PBE0": -1.37, "HISS": -1.54, "HSE06, relaxed": -1.63}, {"member": "cell 4, site 127 (In3Zn)", "note": "The bare vacancy is shallow in r²SCAN.", "r²SCAN": -1.75, "HSE06": -1.3, "DD-PBE0": -1.03, "HISS": -1.39, "HSE06, relaxed": -1.24}, {"member": "cell 5, site 72 (In3)", "r²SCAN": -2.21, "HSE06": -1.67, "DD-PBE0": -1.37, "HISS": -1.68, "HSE06, relaxed": -1.64}, {"member": "cell 6, site 152 (InGaZn2)", "r²SCAN": -2.31, "HSE06": -1.85, "DD-PBE0": -1.56, "HISS": -1.96, "HSE06, relaxed": -1.77}], "agreement": {"margin": 0.05, "all methods": {"on_each_member's_sign": {"agree": 5, "disagree": 0}, "on_each_pair's_order": {"agree": 7, "disagree": 2, "too_close_to_tell": 1}}, "HSE06 against r²SCAN": {"on_each_member's_sign": {"agree": 5, "disagree": 0}, "on_each_pair's_order": {"agree": 7, "disagree": 0, "too_close_to_tell": 3}, "mean_difference": 0.478, "mean_absolute_difference_as_percent_of_the_mean_size": 22.7, "mean_absolute_difference_in_changes_between_members_as_percent_of_their_mean_size": 33.6}, "DD-PBE0 against r²SCAN": {"on_each_member's_sign": {"agree": 5, "disagree": 0}, "on_each_pair's_order": {"agree": 7, "disagree": 0, "too_close_to_tell": 3}, "mean_difference": 0.766, "mean_absolute_difference_as_percent_of_the_mean_size": 36.4, "mean_absolute_difference_in_changes_between_members_as_percent_of_their_mean_size": 41.8}, "HISS against r²SCAN": {"on_each_member's_sign": {"agree": 5, "disagree": 0}, "on_each_pair's_order": {"agree": 7, "disagree": 2, "too_close_to_tell": 1}, "mean_difference": 0.42, "mean_absolute_difference_as_percent_of_the_mean_size": 19.9, "mean_absolute_difference_in_changes_between_members_as_percent_of_their_mean_size": 94.0}, "HSE06, relaxed against r²SCAN": {"on_each_member's_sign": {"agree": 5, "disagree": 0}, "on_each_pair's_order": {"agree": 7, "disagree": 0, "too_close_to_tell": 3}, "mean_difference": 0.53, "mean_absolute_difference_as_percent_of_the_mean_size": 25.2, "mean_absolute_difference_in_changes_between_members_as_percent_of_their_mean_size": 32.8}}}, {"quantity": "the energy of filling the same site's vacancy from ½Cl₂, from charge +2 to +1, with electrons at the conduction edge, in eV", "methods_and_checks": ["Plane-wave PAW DFT in our DFT code, in periodic amorphous cells of about 72 metal atoms that a learned potential quenched and r²SCAN relaxed. r²SCAN found the structures, and the hybrids are single points there. DD-PBE0 has 1/ε∞ of exact exchange, and HISS is a double range-separated hybrid. Each site is an O that was chosen at random, apart from its cell's others. \"HSE06, relaxed\" is no single point, but has each structure converged again in HSE06. At each charge DFT relaxed starting structures about the site. Where a first round of those gave a form of the wanted sort, with an even number of electrons, a learned potential proposed more. The lowest form of that sort was taken, which needn't be the lowest in the cell. Where hops were searched, it then settled, step by step, into any lower minimum that it reaches with its charge kept, either over less than 0.2 eV or, if that minimum is no hop away, by a way no higher than its lowest hop. The film wasn't annealed about it. At +1 it's the ion Cl⁻ at the chosen O's site, or within 2.5 Å of it. At −1, r²SCAN searched for a form that traps two further electrons on metals, of which one lies within 4.2 Å of that site or of the ion. Where there is none, or the level (+1/−1) lies over the conduction edge, it's a shallow donor as far as this search shows, and any such trap is at most metastable. Its starts had the ion at or beside its site, so that form and level are for an ion that has had no time to diffuse away. Parting into a neutral vacancy and a distant ion is often lower, and is estimated apart, where both were calculated. That adds the vacancy's formation energy to that of the added ion that is its cell's lowest in r²SCAN, with no interaction or barrier. Charge 0 wasn't searched, since all three traps of one electron that we tested gave it to the band in a larger cell. A formation energy has the Fermi level at the same method's conduction edge, counts Cl from ½Cl₂ and O from ½O₂ at rest, and has Kumagai and Oba's correction for a charge's images. A level (q/q′) is the Fermi level at which those charges' lowest forms tie. Unless they say otherwise, levels are counted from the same method's conduction edge in the perfect cell, with its atoms at rest, so a positive one is in the band. The valence edge is that cell's highest filled level, and a level under it means that the holes would rather be in the band. Two charges' forms may lie at different places, and what is calculated from both then includes the energy of that move. A site that has no such form, as one that traps nothing, has no value. At 30 sites of ten such defects in three compositions, r²SCAN's search was repeated with up to twice the starts and other random shakes. Of their 55 forms, 51 kept their energy within 0.05 eV. The other four differed by 0.3 to 0.5 eV (20 to 35% of r²SCAN's mean gap), two each way, so a search can miss a lower form. The two that fell were among the five traps beside F or Cl, so the level (+1/−1) may well be too high, there by 0.15 eV. In cells four times as large, relaxed again in r²SCAN at the lower cutoff and with no new search, 55 formation energies moved by 0.13 eV, and 39 levels by 0.12 (root mean squares; both about 9% of that gap). Those of charged added O, of two holes and of two trapped electrons moved by up to 0.5. At the same structures, 16 r²SCAN levels differed in VASP by 0.04 eV, and 47 formation energies by 0.08 (root mean squares; 3 and 6% of that gap). At 15 sites this defect's formation energy at +1 was higher there, by 0.13 eV (9%) on average, for a reason that we haven't traced. From each method's conduction edge, 27 two-electron levels of added O, and of N, F or Cl in an O's place, lay on average 0.60 eV higher in r²SCAN than in the RPA with G₀W₀'s edge, and 0.42 higher in HSE06 (20 and 14% of G₀W₀'s gap). DD-PBE0's and HISS's differed from the RPA's by 2 and 4% of it (root mean squares). No energy or level of this defect in an amorphous film was compared with a measurement, so those and their trends with composition are unchecked. In crystals, the enthalpies of making ZnCl₂, GaCl₃ and InCl₃ from their metals' oxides and Cl₂, with O₂ given off, were compared with measured ones, at 298 K and with r²SCAN's harmonic modes. HSE06's were 0.06 eV off for each Cl (a root mean square; 25% of these small enthalpies), within our bar of 0.2 eV, r²SCAN's 28%, DD-PBE0's 24% and HISS's 9%. HSE06's changes between metals were off by 12% of the measured changes, within our bar of 50%. None has dispersion, which would lower these open crystals, so errors may cancel there. HSE06's gap of amorphous InGaZnO₄ is 21% under measured ones, and DD-PBE0's and HISS's are 8 to 9% over."], "members": [{"member": "cell 1, site 121 (In2Ga2)", "r²SCAN": -0.86, "HSE06": -0.72, "DD-PBE0": -1.13, "HISS": -1.27, "HSE06, relaxed": -0.74}, {"member": "cell 2, site 113 (In3)", "r²SCAN": -2.19, "HSE06": -2.12, "DD-PBE0": -2.55, "HISS": -2.86, "HSE06, relaxed": -2.14}, {"member": "cell 4, site 127 (In3Zn)", "r²SCAN": -1.25, "DD-PBE0": -1.57, "HISS": -1.76, "HSE06, relaxed": -1.16}, {"member": "cell 5, site 72 (In3)", "r²SCAN": -1.64, "HSE06": -1.5, "DD-PBE0": -1.91, "HISS": -2.08, "HSE06, relaxed": -1.52}, {"member": "cell 6, site 152 (InGaZn2)", "r²SCAN": -1.44, "HSE06": -1.37, "DD-PBE0": -1.79, "HISS": -2.09, "HSE06, relaxed": -1.43}]}, {"quantity": "the barrier of the lowest hop found at charge +1 (Cl moves to another place), in eV", "methods_and_checks": ["Plane-wave PAW DFT in our DFT code, in periodic amorphous cells of about 72 metal atoms that a learned potential quenched and r²SCAN relaxed. r²SCAN found the structures, and the hybrids are single points there. DD-PBE0 has 1/ε∞ of exact exchange, and HISS is a double range-separated hybrid. Each site is an O that was chosen at random, apart from its cell's others. \"HSE06, relaxed\" is no single point, but has each structure converged again in HSE06. At each charge DFT relaxed starting structures about the site. Where a first round of those gave a form of the wanted sort, with an even number of electrons, a learned potential proposed more. The lowest form of that sort was taken, which needn't be the lowest in the cell. Where hops were searched, it then settled, step by step, into any lower minimum that it reaches with its charge kept, either over less than 0.2 eV or, if that minimum is no hop away, by a way no higher than its lowest hop. The film wasn't annealed about it. At +1 it's the ion Cl⁻ at the chosen O's site, or within 2.5 Å of it. At −1, r²SCAN searched for a form that traps two further electrons on metals, of which one lies within 4.2 Å of that site or of the ion. Where there is none, or the level (+1/−1) lies over the conduction edge, it's a shallow donor as far as this search shows, and any such trap is at most metastable. Its starts had the ion at or beside its site, so that form and level are for an ion that has had no time to diffuse away. Parting into a neutral vacancy and a distant ion is often lower, and is estimated apart, where both were calculated. That adds the vacancy's formation energy to that of the added ion that is its cell's lowest in r²SCAN, with no interaction or barrier. Charge 0 wasn't searched, since all three traps of one electron that we tested gave it to the band in a larger cell. A hop moves the defect by over 1.5 Å, or changes which anions are bonded to each other. It keeps its charge all the way, and in r²SCAN has a barrier back of at least 0.15 eV. Ways on which the charge leaves for a band weren't aimed at, and don't count. A move of under 2.5 Å counts only if the ion both loses a metal and gains one. Changing places with an O was hardly searched. A hop may only cross the void that it's in, and leaving that can take several times as much, so the lowest doesn't show how mobile it is. Its hops were aimed at places between the film's atoms. Most leave its own site vacant, though an O may move in. Those by way of a second vacancy, which may be far lower, weren't searched. A hop's barrier is r²SCAN's highest saddle over the start, with no zero-point energy or correction for images. Where it has several, those within 0.1 eV of that one were tested too, and some lower ones, as where its prefactor is large. Its rate adds the waiting time over any of them that lengthens the wait by a quarter or more in some method. An untested one may still be the slowest. A rate is along that one way, and counts no time in any minimum but the start. A hop's end may fall further. A single hop may be undone, so these aren't the activation energies of diffusion. A hop is a site's lowest of its sort in r²SCAN, even where the defect would sooner ionise. A site has no value where none of that sort was converged, and may have none where its search suggests a lower one, so those that have one needn't be typical. Nor has it one in a method in which the hop is shallow, with a filled level at its start or a counted saddle over the conduction edge or within 0.3 eV of it. Of a site's hops that end with the same sort of bonds among anions, only the lowest counts, and none does where a lower way was left unjoined. At 14 sites of seven such defects in two compositions, r²SCAN's search was repeated with about twice the starts and paths. Two, of F and Cl in an O's place, found lower starts and hadn't ended. Of the others' 14 lowest barriers, eight stayed within 0.05 eV, and six fell, by 3 to 23%, so a lower hop is often missed. Converged again in cells four times as large, in r²SCAN at the lower cutoff, 13 barriers moved by 0.06 eV (root mean square; 4% of their mean), and one of them by about 20%. Another, which moves 26 atoms, didn't converge there. At the same structures, 94 r²SCAN barriers, none of them O₂'s, differed in VASP by 0.05 eV (root mean square; 4% of their mean), and the oxide ion's by 9%. Against the RPA at the same structures, 131 barriers of F, Cl, N₂ and the oxide ion differed by 8% in r²SCAN, 4% in HSE06, 5% in DD-PBE0 and 14% in HISS (root mean squares, over their mean of 1.3 eV). These defects' prefactors weren't tested, and nor was the harmonic approximation. We know of no measured barrier or rate that is surely this defect's, so these values are unchecked."], "members": [{"member": "cell 1, site 121 (In2Ga2)", "note": "Its defect led to a lower form of the cell. ", "r²SCAN": 1.46, "HSE06": 1.67, "DD-PBE0": 1.7, "HISS": 1.93, "HSE06, relaxed": 1.67}, {"member": "cell 2, site 113 (In3)", "note": "Its own metals are In3Zn. It starts from a lower form than the first search's, into which it settled.", "r²SCAN": 1.56, "HSE06": 1.65, "DD-PBE0": 1.66, "HISS": 1.74, "HSE06, relaxed": 1.65}, {"member": "cell 4, site 127 (In3Zn)", "r²SCAN": 1.26, "HSE06": 1.34, "DD-PBE0": 1.34, "HISS": 1.41}, {"member": "cell 5, site 72 (In3)", "r²SCAN": 0.89, "HSE06": 0.85, "DD-PBE0": 0.86, "HISS": 0.86, "HSE06, relaxed": 0.87}, {"member": "cell 6, site 152 (InGaZn2)", "note": "It starts from a lower form than the first search's, into which it settled.", "r²SCAN": 1.21, "HSE06": 1.21, "DD-PBE0": 1.22, "HISS": 1.36, "HSE06, relaxed": 1.23}]}]}